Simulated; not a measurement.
{"subject": "A step of wet etching: the Si–Si bond of Si(OH)₂–Si on an edge of a ten-atom cage cut from silicon and capped with H, as on a (100) face, attacked in water by HF, with 3 further water molecules", "context": "The cluster is a free molecule that stands for one site of silicon, with no lattice to hold it. The etchant is met in dilute HF. Clusters and etchants are crossed systematically, so this needn't be a workable etch, and one step's rate isn't a film's etch rate.", "cluster_smiles": "O[Si:1]1(O)[SiH]2[SiH2][SiH]3[SiH2][SiH]([SiH2]2)[SiH2][SiH:2]1[SiH2]3", "etchant_smiles": "[FH:3]", "numbered_atoms": "1 is the centre, 2 leaves it, and 3 or an atom like it attacks. Protons on N, O, S and halogens are free to move, so the names are of the starting forms.", "total_charge": 0, "method": {"search": "A learned potential (OrbMol-v2), with a correction for the solvent that we fitted to DFT, searched at random for the complexes, intermediates and saddles, with protons passing directly or by way of the other molecules. It kept only paths on which the named etchant breaks the named bond, though a water may bind the centre too, and which leave the cluster's other bonds whole. So an attack by another of the molecules, on another bond or on a capping group may be faster. Most of that search ran on a quicker network that we taught to copy the potential, which then refined the lowest. All structures are closed shells, so no path by way of radicals, or of the solid's own electrons and holes, was searched.", "structures_and_vibrations": "B3LYP-D4 in PySCF, in a C-PCM continuum of water with SMD's radii (but at least 2 Å for metals), then converged the lowest candidates, followed each saddle downhill to both its ends by relaxations in short steps, and gave the vibrations, by differences of its forces. Its basis is def2-SVP on H to F, and def2-TZVP on heavier atoms without the main groups' f functions, with diffuse functions on N, chalcogens and halogens. Every structure, vibration and energy here is from DFT or beyond. ", "energies": "Final energies are single points by PySCF, in the def2-TZVPD basis with density fitting, in SMD's continuum of water at 25 °C, with SMD18's radii for Br and I and at least 2 Å for each metal. Elements past Kr have def2's scalar-relativistic core potentials, and there is no other relativity, no spin–orbit coupling and no counterpoise correction. The second continuum is C-PCM, with 1.2 times the van der Waals radii (1.32 Å for H, and at least 2.4 Å for metals) and no surface tensions. The values in a vacuum are on the same structures. There most ions with two or more negative charges don't bind their last electrons, which only the basis holds in. CCSD(T) is a composite estimate of its basis limit in a vacuum, with ωB97M-V's solvation energy added: Hartree–Fock in quadruple zeta, MP2's correlation extrapolated from triple and quadruple zeta (both by PySCF), and Psi4's DLPNO-CCSD(T) less its local MP2 in triple zeta, with its normal cut-offs, but for a tight one on pairs and looser ones on triples. The bases are jun-cc-pV(n+d)Z for H, B to F and Al to Cl, cc-pwCVnZ for the d block, and aug-cc-pwCVnZ less its highest diffuse shell for the heavier p block, with core potentials from Cu on. The d block's outer cores and the heavier p block's d shells are correlated, and other cores are frozen. On 14 small reactions of ours, the local approximation was 0.014 eV (0.6% of their mean size) from canonical CCSD(T) on average, and at most 0.04 eV (3%), and bound every complex a little too weakly.", "charges_and_bond_orders": "Charges, Wiberg's bond orders (both in intrinsic atomic orbitals) and frontier levels are ωB97M-V's in SMD. Atoms are numbered by their lines in that point's own structure, and angles are in degrees.", "free_energies": "A free energy adds to each method's energy the zero-point and thermal terms of a rigid rotor and harmonic oscillator, with Grimme's free-rotor entropy for soft modes, at 1 mol/L. Each state is the lowest arrangement that was found for it, with no symmetry number or entropy of conformers, so values are for one bond. Changes of conformer and of hydrogen bonds, the moves of protons away from an intermediate's centre or within the reactants' and products' complexes, and a metal's uptake of water are all taken to be fast.", "barriers_and_rates": "The barrier is the largest rise in free energy along the path, from the separate reactants, their complex, or any intermediate that is reached before that rise's top. B3LYP-D4, with estimated thermal terms, judges which minima off the path are so reached. But where such a minimum seemed deep enough to raise the barrier, and its way in lay within about 30 kJ/mol of that top, ωB97M-V at 25 °C settles it for all methods. Every method's barrier is along the path that is lowest by ωB97M-V, which needn't be its own lowest. Rates are Eyring's, with no tunnelling or recrossing. The continuum is that of pure water at 25 °C at every temperature, which is a rough stand-in for a hot or concentrated bath, and its own entropy is counted in the energy. Bringing molecules together costs a gas's entropy here, so a barrier from the separate reactants probably grows too fast with temperature, by roughly 15 kJ/mol in 100 K, and these rates give no reliable activation energy."}, "known_errors": "These calculations missed their check against measurements, in every method. On 31 measured rates of molecules in water, ωB97M-V's barriers are 13 kJ/mol (17%) off on average, which is over a hundredfold in rate. It orders 49 of 53 clearly different pairs of molecules' rates rightly, but its differences are about as far off as the measured ones are large. Against 19 etch rates of Si, Ge and their compounds, each taken as one site's barrier, it's 27 kJ/mol (30%) off, and orders only 16 of 21 clear pairs rightly, so it doesn't predict selectivities. Its 22 activation energies are 30 kJ/mol (51%) too low on average. No molecule tested an oxidation, fluoride's attack on Si, or any bond of Si or Ge but Si–O, and nothing tested HfO₂, ZrO₂, a low-k film or any III–V compound but AlN. For Si–Si and Si–H bonds, ωB97M-V's barriers are 4 kJ/mol (5%) off on average against five etch rates of silicon, in baths with no oxidant. In our own tests, three new searches in place of the one, with an earlier and less thorough way of following them up, moved 102 barriers by 4 kJ/mol (6%) on average, 13 of them by over 10, and by at most 26. Converging and vibrating the structures again in a triple-zeta basis on every atom moved 21 smaller cases' barriers by 1.2 kJ/mol (1.4%) on average, and by at most 4. The forces leave out the grid's response. Adding it, on a finer grid, moved 34 structures' free energies by 0.3 kJ/mol on average (0.4% of a typical barrier), and by at most 3.", "separate_reactants": {"about": "The zero of every level is the cluster alone at 1 mol/L, and the etchant together with its waters at 1 mol/L, each in the continuum.", "cluster": {"centre": "Si2", "centre's_charge": 1.12, "centre's_neighbours": [{"atoms": "Si2–Si11", "group": "SiH(Si)(Si), which leaves", "length_ang": 2.355, "bond_order": 0.9, "charge": -0.06}, {"atoms": "Si2–O1", "group": "OH", "length_ang": 1.664, "bond_order": 0.76, "charge": -0.9, "hydrogen_bonds_accepted": 0, "angle_from_the_leaving_atom": 111}, {"atoms": "Si2–O3", "group": "OH", "length_ang": 1.664, "bond_order": 0.76, "charge": -0.9, "hydrogen_bonds_accepted": 0, "angle_from_the_leaving_atom": 110}, {"atoms": "Si2–Si4", "group": "SiH(Si)(Si)", "length_ang": 2.343, "bond_order": 0.94, "charge": -0.01, "angle_from_the_leaving_atom": 112}], "highest_filled_eV": -8.979, "lowest_empty_eV": 0.361}, "etchant_with_its_waters": {"molecules": "HF + 3 H₂O", "highest_filled_eV": -11.694}}, "mechanism": "associative: the centre takes a new group, and the bond breaks afterwards", "lowest_path_found": [{"point": "the reactants' complex", "molecules": "Si₁₀H₁₆O₂ + HF + 3 H₂O", "free_energy_at_25_C_kJ_per_mol": {"ωB97M-V": 14.1, "PBE0-D3(BJ)": 9.0, "r²SCAN-D4": 10.4, "LC-ωPBE-D3(BJ)": 11.3, "ωB97M-V in C-PCM": 16.9}, "energy_without_thermal_terms_by_ωB97M-V_kJ_per_mol": -40.6, "centre": "Si2", "centre's_charge": 1.11, "centre's_neighbours": [{"atoms": "Si2–Si11", "group": "SiH(Si)(Si), which leaves", "length_ang": 2.354, "bond_order": 0.91, "charge": -0.05}, {"atoms": "Si2–O1", "group": "OH", "length_ang": 1.65, "bond_order": 0.79, "charge": -0.92, "hydrogen_bonds_accepted": 0, "angle_from_the_leaving_atom": 112}, {"atoms": "Si2–O3", "group": "OH", "length_ang": 1.666, "bond_order": 0.74, "charge": -0.88, "hydrogen_bonds_accepted": 1, "angle_from_the_leaving_atom": 105}, {"atoms": "Si2–Si4", "group": "SiH(Si)(Si)", "length_ang": 2.35, "bond_order": 0.93, "charge": -0.03, "angle_from_the_leaving_atom": 112}]}, {"point": "saddle 1", "what": "Between the two ends of its descents, Si2–F13 forms, H33 moves from F13 to O16 and H39 moves from O16 to O15.", "unstable_mode_per_cm": "74i", "that_mode_mostly_changes": ["Si2–F13", "F13–H33", "O15–H39"], "free_energy_at_25_C_kJ_per_mol": {"ωB97M-V": 55.3, "PBE0-D3(BJ)": 56.7, "r²SCAN-D4": 49.7, "LC-ωPBE-D3(BJ)": 60.8, "ωB97M-V in C-PCM": 69.7}, "energy_without_thermal_terms_by_ωB97M-V_kJ_per_mol": -12.3, "centre": "Si2", "centre's_charge": 1.23, "centre's_neighbours": [{"atoms": "Si2–Si11", "group": "SiH(Si)(Si), which leaves", "length_ang": 2.369, "bond_order": 0.86, "charge": -0.06}, {"atoms": "Si2–O1", "group": "OH", "length_ang": 1.68, "bond_order": 0.73, "charge": -0.9, "hydrogen_bonds_accepted": 0, "angle_from_the_leaving_atom": 117}, {"atoms": "Si2–O3", "group": "OH", "length_ang": 1.693, "bond_order": 0.69, "charge": -0.87, "hydrogen_bonds_accepted": 1, "angle_from_the_leaving_atom": 121}, {"atoms": "Si2–Si4", "group": "SiH(Si)(Si)", "length_ang": 2.421, "bond_order": 0.8, "charge": -0.08, "angle_from_the_leaving_atom": 102}, {"atoms": "Si2–F13", "group": "F", "length_ang": 1.985, "bond_order": 0.29, "charge": -0.63, "hydrogen_bonds_accepted": 1, "angle_from_the_leaving_atom": 84}], "other_changing_bonds": [{"atoms": "F13–H33", "length_ang": 1.433, "bond_order": 0.19}, {"atoms": "O15–H39", "length_ang": 1.375, "bond_order": 0.28}, {"atoms": "O16–H33", "length_ang": 1.033, "bond_order": 0.63}, {"atoms": "O16–H39", "length_ang": 1.088, "bond_order": 0.55}]}, {"point": "intermediate 1", "what": "an adduct", "molecules": "Si₁₀H₁₆O₂F⁻ + H₃O⁺ + 2 H₂O", "free_energy_at_25_C_kJ_per_mol": {"ωB97M-V": 53.5, "PBE0-D3(BJ)": 56.6, "r²SCAN-D4": 47.4, "LC-ωPBE-D3(BJ)": 63.4, "ωB97M-V in C-PCM": 64.1}, "energy_without_thermal_terms_by_ωB97M-V_kJ_per_mol": -19.9, "centre": "Si2", "centre's_charge": 1.24, "centre's_neighbours": [{"atoms": "Si2–Si11", "group": "SiH(Si)(Si), which leaves", "length_ang": 2.448, "bond_order": 0.76, "charge": -0.11}, {"atoms": "Si2–O1", "group": "OH", "length_ang": 1.708, "bond_order": 0.68, "charge": -0.87, "hydrogen_bonds_accepted": 1, "angle_from_the_leaving_atom": 89}, {"atoms": "Si2–O3", "group": "OH", "length_ang": 1.721, "bond_order": 0.65, "charge": -0.86, "hydrogen_bonds_accepted": 1, "angle_from_the_leaving_atom": 88}, {"atoms": "Si2–Si4", "group": "SiH(Si)(Si)", "length_ang": 2.367, "bond_order": 0.87, "charge": -0.03, "angle_from_the_leaving_atom": 101}, {"atoms": "Si2–F13", "group": "F", "length_ang": 1.815, "bond_order": 0.4, "charge": -0.64, "hydrogen_bonds_accepted": 1, "angle_from_the_leaving_atom": 171}]}, {"point": "saddle 2", "what": "Between the two ends of its descents, Si2–Si11 breaks.", "unstable_mode_per_cm": "9, which isn't imaginary", "that_mode_mostly_changes": ["Si2–Si11"], "free_energy_at_25_C_kJ_per_mol": {"ωB97M-V": 57.5, "PBE0-D3(BJ)": 61.3, "r²SCAN-D4": 54.6, "LC-ωPBE-D3(BJ)": 78.9, "ωB97M-V in C-PCM": 71.0}, "energy_without_thermal_terms_by_ωB97M-V_kJ_per_mol": -5.5, "centre": "Si2", "centre's_charge": 1.52, "centre's_neighbours": [{"atoms": "Si2–Si11", "group": "SiH(Si)(Si), which leaves", "length_ang": 3.178, "bond_order": 0.24, "charge": -0.4}, {"atoms": "Si2–O1", "group": "OH", "length_ang": 1.666, "bond_order": 0.69, "charge": -0.85, "hydrogen_bonds_accepted": 1, "angle_from_the_leaving_atom": 85}, {"atoms": "Si2–O3", "group": "OH", "length_ang": 1.655, "bond_order": 0.75, "charge": -0.89, "hydrogen_bonds_accepted": 0, "angle_from_the_leaving_atom": 80}, {"atoms": "Si2–Si4", "group": "SiH(Si)(Si)", "length_ang": 2.331, "bond_order": 0.9, "charge": -0.06, "angle_from_the_leaving_atom": 83}, {"atoms": "Si2–F13", "group": "F", "length_ang": 1.657, "bond_order": 0.55, "charge": -0.62, "hydrogen_bonds_accepted": 0, "angle_from_the_leaving_atom": 175}]}, {"point": "intermediate 2", "what": "an intermediate with the bond broken and a new group on the centre", "molecules": "Si₁₀H₁₆O₂F⁻ + H₃O⁺ + 2 H₂O", "free_energy_at_25_C_kJ_per_mol": {"ωB97M-V": 43.0, "PBE0-D3(BJ)": 45.1, "r²SCAN-D4": 36.7, "LC-ωPBE-D3(BJ)": 67.6, "ωB97M-V in C-PCM": 53.1}, "energy_without_thermal_terms_by_ωB97M-V_kJ_per_mol": -16.1, "centre": "Si2", "centre's_charge": 1.62, "centre's_neighbours": [{"atoms": "Si2–Si11", "group": "SiH(Si)(Si), which leaves", "length_ang": 4.148, "bond_order": 0, "charge": -0.38}, {"atoms": "Si2–O1", "group": "OH", "length_ang": 1.636, "bond_order": 0.76, "charge": -0.88, "hydrogen_bonds_accepted": 1, "angle_from_the_leaving_atom": 44}, {"atoms": "Si2–O3", "group": "OH", "length_ang": 1.651, "bond_order": 0.74, "charge": -0.87, "hydrogen_bonds_accepted": 1, "angle_from_the_leaving_atom": 146}, {"atoms": "Si2–Si4", "group": "SiH(Si)(Si)", "length_ang": 2.333, "bond_order": 0.9, "charge": -0.09, "angle_from_the_leaving_atom": 81}, {"atoms": "Si2–F13", "group": "F", "length_ang": 1.627, "bond_order": 0.61, "charge": -0.59, "hydrogen_bonds_accepted": 0, "angle_from_the_leaving_atom": 97}]}, {"point": "saddle 3", "what": "Between the two ends of its descents, H17 moves from O1 to Si11 and H34 moves from O14 to O1.", "unstable_mode_per_cm": "825i", "that_mode_mostly_changes": ["O1–H17", "Si11–H17"], "free_energy_at_25_C_kJ_per_mol": {"ωB97M-V": 47.4, "PBE0-D3(BJ)": 44.5, "r²SCAN-D4": 30.4, "LC-ωPBE-D3(BJ)": 66.0, "ωB97M-V in C-PCM": 55.9}, "energy_without_thermal_terms_by_ωB97M-V_kJ_per_mol": -2.0, "centre": "Si2", "centre's_charge": 1.61, "centre's_neighbours": [{"atoms": "Si2–Si11", "group": "SiH(Si)(Si), which leaves", "length_ang": 4.154, "bond_order": 0, "charge": -0.23}, {"atoms": "Si2–O1", "group": "OH", "length_ang": 1.613, "bond_order": 0.83, "charge": -0.94, "hydrogen_bonds_accepted": 1, "angle_from_the_leaving_atom": 39}, {"atoms": "Si2–O3", "group": "OH", "length_ang": 1.658, "bond_order": 0.73, "charge": -0.88, "hydrogen_bonds_accepted": 1, "angle_from_the_leaving_atom": 141}, {"atoms": "Si2–Si4", "group": "SiH(Si)(Si)", "length_ang": 2.337, "bond_order": 0.89, "charge": -0.09, "angle_from_the_leaving_atom": 82}, {"atoms": "Si2–F13", "group": "F", "length_ang": 1.633, "bond_order": 0.6, "charge": -0.59, "hydrogen_bonds_accepted": 0, "angle_from_the_leaving_atom": 104}], "other_changing_bonds": [{"atoms": "O1–H17", "length_ang": 1.21, "bond_order": 0.41}, {"atoms": "O1–H34", "length_ang": 1.501, "bond_order": 0.19}, {"atoms": "Si11–H17", "length_ang": 1.871, "bond_order": 0.49}, {"atoms": "O14–H34", "length_ang": 1.036, "bond_order": 0.63}]}, {"point": "the products' complex", "molecules": "Si₁₀H₁₇O₂F + 3 H₂O", "free_energy_at_25_C_kJ_per_mol": {"ωB97M-V": -92.0, "PBE0-D3(BJ)": -68.9, "r²SCAN-D4": -84.2, "LC-ωPBE-D3(BJ)": -75.1, "ωB97M-V in C-PCM": -88.3}, "energy_without_thermal_terms_by_ωB97M-V_kJ_per_mol": -144.0, "centre": "Si2", "centre's_charge": 1.61, "centre's_neighbours": [{"atoms": "Si2–Si11", "group": "SiH₂(Si)(Si), which leaves", "length_ang": 4.214, "bond_order": 0, "charge": 0.21}, {"atoms": "Si2–O1", "group": "OH", "length_ang": 1.619, "bond_order": 0.82, "charge": -0.93, "hydrogen_bonds_accepted": 0}, {"atoms": "Si2–O3", "group": "OH", "length_ang": 1.634, "bond_order": 0.76, "charge": -0.9, "hydrogen_bonds_accepted": 1}, {"atoms": "Si2–Si4", "group": "SiH(Si)(Si)", "length_ang": 2.342, "bond_order": 0.89, "charge": -0.07}, {"atoms": "Si2–F13", "group": "F", "length_ang": 1.635, "bond_order": 0.6, "charge": -0.59, "hydrogen_bonds_accepted": 0}]}], "barrier": {"at_25_C_kJ_per_mol": {"ωB97M-V": 57.5, "PBE0-D3(BJ)": 61.3, "r²SCAN-D4": 54.6, "LC-ωPBE-D3(BJ)": 78.9, "ωB97M-V in C-PCM": 71.0}, "range_over_the_methods_kJ_per_mol": 24.3, "that_range_as_percent_of_ωB97M-V's_barrier": 42, "by_ωB97M-V_it_runs": "from the separate reactants to saddle 2", "its_parts_by_ωB97M-V_kJ_per_mol": {"energy_in_a_vacuum": 53.1, "the_continuum": -58.6, "zero_point_energy": 8.3, "thermal_enthalpy": -1.7, "minus_T_times_entropy": 56.5}, "the_same_rise_by_the_structures'_B3LYP-D4_kJ_per_mol": 80.1}, "rates": [{"celsius": 25, "barrier_by_ωB97M-V_kJ_per_mol": 57.5, "log10_of_the_rate_per_second_with_1_mol_per_L_of_etchant": {"ωB97M-V": 2.7, "PBE0-D3(BJ)": 2.1, "r²SCAN-D4": 3.2, "LC-ωPBE-D3(BJ)": -1.0, "ωB97M-V in C-PCM": 0.4}, "log10_of_the_dilute_rate_constant_from_the_separate_reactants_by_ωB97M-V_L_per_mol_s": 2.7}, {"celsius": 80, "barrier_by_ωB97M-V_kJ_per_mol": 68.6, "log10_of_the_rate_per_second_with_1_mol_per_L_of_etchant": {"ωB97M-V": 2.7, "PBE0-D3(BJ)": 2.2, "r²SCAN-D4": 3.2, "LC-ωPBE-D3(BJ)": -0.4, "ωB97M-V in C-PCM": 0.7}}], "net_reaction": {"about": "That bond's reaction with the neutral reagent, between separate molecules in the continuum with no explicit water, each at 1 mol/L but for water, which is pure. Against eight measured equilibria, ωB97M-V's net reactions are 28 kJ/mol (109%) too favourable for the four in which HF replaces a borate's OH, and 6 (47%) off on average for the rest. Against the NBS tables (Wagman et al., J. Phys. Chem. Ref. Data 11, Suppl. 2, 1982), ωB97M-V in SMD hydrates a lone HF 14 kJ/mol (43%) too weakly, and a water 4 kJ/mol (16%) too strongly, which by itself makes the side with HF too high.", "smiles": "F + O[Si]1(O)[SiH]2[SiH2][SiH]3[SiH2][SiH]([SiH2]2)[SiH2][SiH]1[SiH2]3 >> O[Si](O)(F)[SiH]1[SiH2][SiH]2[SiH2][SiH2][SiH2][SiH]([SiH2]2)[SiH2]1", "free_energy_at_25_C_kJ_per_mol": {"ωB97M-V": -111.2, "PBE0-D3(BJ)": -87.9, "r²SCAN-D4": -109.1, "LC-ωPBE-D3(BJ)": -92.9, "CCSD(T)": -101.7, "ωB97M-V in C-PCM": -108.2}, "energy_without_thermal_terms_by_ωB97M-V_kJ_per_mol": -145.4}, "other_saddles_or_held_points": {"about": "These are the structures' own B3LYP-D4 energies, with no thermal terms, above the reactants' complex. None is on the paths above.", "list": [{"between": ["intermediate 1", "a side reaction's product"], "is_a_saddle": true, "energy_kJ_per_mol": 55.6, "changing_bonds_ang": ["Si–O 1.89", "O–H 1.06", "O–H 1.44"]}, {"between": ["intermediate 1", "an adduct"], "is_a_saddle": true, "energy_kJ_per_mol": 67.4, "changing_bonds_ang": ["Si–F 1.86", "O–H 1.61", "O–H 1.14", "O–H 1.29"]}, {"between": ["the reactants' complex", "an adduct"], "is_a_saddle": true, "energy_kJ_per_mol": 68.8, "changing_bonds_ang": ["Si–F 2.05", "F–H 1.45", "O–H 1.03"]}, {"between": ["an intermediate with the bond broken and a new group on the centre", "an adduct"], "is_a_saddle": true, "energy_kJ_per_mol": 88.5, "changing_bonds_ang": ["Si–Si 3.58"]}, {"between": ["the products' complex", "an intermediate with the bond broken and a new group on the centre"], "is_a_saddle": true, "energy_kJ_per_mol": 92.0, "changing_bonds_ang": ["O–H 1.25", "Si–H 1.84"]}, {"between": ["the reactants' complex", "intermediate 2"], "is_a_saddle": true, "energy_kJ_per_mol": 94.1, "changing_bonds_ang": ["Si–Si 3.23", "O–H 1.38", "O–H 1.09"]}]}, "starts_in_the_search": 9641, "doubts": ["Some of these results are doubtful; see the notes after them."], "series": ["A bond on an edge of a ten-atom cage cut from silicon and capped with H, as on a (100) face, in which what changes is the centre's groups", "Si–Si bonds of a centre with OH in cages cut from silicon, in which what changes is the site", "M(OH)₂–M′ in a ten-atom cage, as on a (100) face, in which what changes is the elements", "Si(OH)₂–Si on an edge of a ten-atom cage cut from silicon and capped with H, as on a (100) face with each etchant"], "structures_ang": {"the separate cluster": ["O 3.555 0.359 -0.351", "Si 2.045 0.842 -0.855", "O 2.138 2.064 -1.981", "Si 0.986 1.760 1.022", "Si -1.147 2.486 0.368", "Si -2.376 0.683 -0.498", "Si -2.572 -0.973 1.155", "Si -0.442 -1.725 1.794", "Si 0.789 0.082 2.650", "Si 0.649 -2.627 -0.079", "Si 0.848 -0.983 -1.741", "Si -1.282 -0.225 -2.367", "H 4.084 -0.214 -0.927", "H 2.368 1.843 -2.897", "H 1.786 2.905 1.550", "H -1.023 3.558 -0.659", "H -1.868 3.056 1.539", "H -3.735 1.155 -0.897", "H -3.371 -2.116 0.630", "H -3.288 -0.421 2.339", "H -0.577 -2.775 2.846", "H 0.098 0.624 3.853", "H 2.142 -0.377 3.068", "H -0.129 -3.788 -0.594", "H 2.000 -3.118 0.308", "H 1.570 -1.532 -2.928", "H -2.090 -1.351 -2.914", "H -1.156 0.807 -3.433"], "the reactants' complex": ["O -2.620 0.722 0.652", "Si -1.306 0.017 -0.055", "O -1.687 -1.447 -0.753", "Si -0.513 1.476 -1.719", "Si 0.333 3.425 -0.726", "Si 2.046 2.872 0.781", "Si 3.751 1.734 -0.365", "Si 2.904 -0.232 -1.333", "Si 1.208 0.352 -2.849", "Si 2.070 -1.611 0.375", "Si 0.360 -0.493 1.528", "Si 1.188 1.487 2.471", "F -3.000 -3.068 2.685", "O -2.527 -1.475 -3.284", "O -1.806 -3.675 0.683", "O -3.290 -0.360 3.016", "H -3.169 -1.331 2.933", "H -1.748 -2.870 0.095", "H -1.612 1.819 -2.669", "H -0.757 4.143 -0.010", "H 0.867 4.340 -1.774", "H 2.599 4.118 1.387", "H 4.317 2.614 -1.426", "H 4.852 1.397 0.580", "H 4.000 -0.939 -2.059", "H 1.785 1.217 -3.916", "H 0.661 -0.870 -3.504", "H 1.538 -2.876 -0.203", "H 3.185 -1.967 1.298", "H -0.189 -1.376 2.598", "H 2.262 1.178 3.455", "H 0.096 2.195 3.198", "H -2.035 -1.467 -1.689", "H -1.753 -1.350 -3.857", "H -3.100 -0.715 -3.479", "H -2.474 -3.327 1.840", "H -0.889 -3.922 0.882", "H -2.907 0.349 1.531", "H -2.641 -0.083 3.681"], "saddle 1": ["O -1.015 1.072 2.918", "Si -1.096 0.222 1.471", "O -2.615 -0.108 0.799", "Si -0.844 2.255 0.182", "Si -0.611 2.006 -2.140", "Si 1.315 0.752 -2.602", "Si 3.210 1.860 -1.771", "Si 2.962 2.216 0.536", "Si 1.027 3.499 0.865", "Si 2.714 0.144 1.609", "Si 0.820 -1.012 0.828", "Si 1.146 -1.298 -1.482", "F -1.477 -1.341 2.634", "O -2.906 -1.352 -1.630", "O -2.073 -3.680 -0.645", "O -2.041 -3.598 1.815", "H -1.095 0.510 3.705", "H -3.090 -0.830 1.241", "H -2.031 3.150 0.383", "H -1.786 1.298 -2.728", "H -0.518 3.326 -2.831", "H 1.470 0.519 -4.069", "H 3.387 3.167 -2.466", "H 4.428 1.044 -2.043", "H 4.171 2.916 1.063", "H 1.169 4.778 0.109", "H 0.922 3.863 2.308", "H 2.609 0.360 3.081", "H 3.938 -0.676 1.377", "H 0.880 -2.381 1.425", "H 2.410 -2.066 -1.678", "H 0.052 -2.115 -2.077", "H -1.805 -2.653 2.161", "H -2.763 -0.770 -0.847", "H -2.342 -0.987 -2.329", "H -1.179 -3.855 -0.980", "H -2.353 -2.809 -1.057", "H -2.933 -3.819 2.137", "H -2.054 -3.608 0.728"], "intermediate 1": ["O -1.021 1.671 1.292", "Si -0.637 0.019 1.097", "O 0.446 -0.743 2.196", "Si -1.815 -1.279 -0.494", "Si -0.559 -3.113 -1.254", "Si 1.345 -2.426 -2.436", "Si 0.661 -1.156 -4.288", "Si -0.530 0.733 -3.563", "Si -2.412 0.010 -2.367", "Si 0.822 1.988 -2.117", "Si 1.311 0.691 -0.224", "Si 2.631 -1.083 -1.009", "F -1.958 -0.348 2.287", "O -1.439 0.584 4.803", "O 0.994 0.995 4.127", "O 0.707 3.152 2.815", "H -1.848 1.825 1.779", "H 0.003 -1.353 2.810", "H -3.090 -1.842 0.050", "H -0.147 -3.958 -0.096", "H -1.413 -3.966 -2.130", "H 2.110 -3.620 -2.906", "H -0.191 -1.983 -5.190", "H 1.854 -0.730 -5.076", "H -0.961 1.534 -4.748", "H -3.208 1.194 -1.930", "H -3.291 -0.795 -3.263", "H 0.088 3.232 -1.741", "H 2.046 2.424 -2.854", "H 2.244 1.532 0.603", "H 3.843 -0.616 -1.744", "H 3.118 -1.928 0.121", "H -1.744 0.194 3.950", "H 0.051 0.863 4.528", "H -1.580 -0.105 5.471", "H 0.971 1.920 3.655", "H 1.000 0.320 3.378", "H 0.101 2.741 2.146", "H 1.495 3.425 2.320"], "saddle 2": ["O 1.664 0.127 -2.184", "Si 0.208 0.936 -2.238", "O -0.881 0.390 -3.358", "Si -0.477 2.082 -0.327", "Si -2.821 2.163 -0.176", "Si -3.773 0.319 0.912", "Si -2.783 0.212 3.037", "Si -0.516 -0.348 2.811", "Si 0.606 1.334 1.622", "Si -0.333 -2.263 1.479", "Si -0.938 -1.591 -0.688", "Si -3.268 -1.586 -0.360", "F 0.770 2.193 -3.159", "O 3.886 1.341 -1.887", "O 2.657 -1.899 -0.650", "O 4.566 -0.077 0.023", "H 1.806 -0.666 -1.611", "H -1.435 -0.354 -3.078", "H -0.046 3.510 -0.499", "H -3.170 3.416 0.556", "H -3.374 2.302 -1.554", "H -5.240 0.566 1.067", "H -3.461 -0.824 3.869", "H -2.942 1.513 3.749", "H 0.108 -0.483 4.162", "H 0.795 2.533 2.492", "H 1.971 0.856 1.255", "H 1.112 -2.672 1.547", "H -1.067 -3.401 2.116", "H -0.778 -2.907 -1.430", "H -3.902 -2.772 0.300", "H -4.010 -1.420 -1.651", "H 2.984 0.900 -2.116", "H 4.488 1.214 -2.642", "H 4.252 0.772 -1.050", "H 2.955 -2.656 -1.179", "H 2.163 -2.286 0.094", "H 4.307 0.348 0.858", "H 3.918 -0.818 -0.109"], "intermediate 2": ["O 1.266 -1.678 1.201", "Si -0.184 -2.431 1.114", "O -0.543 -2.762 2.691", "Si -1.887 -1.250 0.044", "Si -2.078 -1.747 -2.249", "Si -1.038 -0.222 -3.694", "Si -1.697 1.930 -3.032", "Si -0.688 2.415 -0.970", "Si -1.688 1.022 0.635", "Si 1.631 2.114 -1.205", "Si 2.153 -0.164 -1.457", "Si 1.300 -0.446 -3.633", "F 0.045 -3.863 0.377", "O 2.062 -0.240 3.235", "O 1.669 2.252 2.752", "O 0.281 -1.158 4.809", "H 1.587 -1.228 0.324", "H -1.364 -3.241 2.890", "H -3.124 -1.767 0.705", "H -1.569 -3.130 -2.469", "H -3.541 -1.771 -2.540", "H -1.580 -0.500 -5.060", "H -3.184 2.019 -2.939", "H -1.260 2.929 -4.050", "H -1.031 3.816 -0.575", "H -0.976 1.093 1.943", "H -3.074 1.521 0.873", "H 2.042 3.075 -2.279", "H 2.255 2.686 0.036", "H 3.624 -0.030 -1.811", "H 1.822 0.485 -4.685", "H 1.582 -1.816 -4.169", "H 0.716 2.435 2.791", "H 1.813 -0.775 2.414", "H 1.371 -0.532 3.945", "H 1.924 2.473 1.838", "H -0.133 -1.752 4.140", "H 1.902 0.752 3.025", "H -0.405 -0.511 5.039"], "saddle 3": ["O 1.116 -1.575 1.133", "Si -0.356 -2.236 1.168", "O -0.752 -2.413 2.768", "Si -2.038 -1.101 0.009", "Si -2.151 -1.680 -2.269", "Si -0.967 -0.265 -3.716", "Si -1.636 1.934 -3.242", "Si -0.821 2.531 -1.126", "Si -1.905 1.203 0.481", "Si 1.514 2.281 -1.132", "Si 2.102 0.012 -1.314", "Si 1.359 -0.499 -3.489", "F -0.261 -3.750 0.565", "O 2.207 -0.372 3.081", "O 1.519 2.114 2.888", "O 0.765 -1.490 4.885", "H 1.481 -0.993 0.137", "H -1.635 -2.746 2.997", "H -3.302 -1.594 0.637", "H -1.704 -3.093 -2.420", "H -3.593 -1.634 -2.647", "H -1.396 -0.618 -5.104", "H -3.123 2.042 -3.289", "H -1.090 2.866 -4.270", "H -1.206 3.946 -0.833", "H -1.266 1.367 1.818", "H -3.305 1.700 0.609", "H 2.031 3.193 -2.199", "H 2.020 2.871 0.150", "H 3.601 0.079 -1.508", "H 1.968 0.342 -4.566", "H 1.681 -1.912 -3.858", "H 0.549 2.177 2.891", "H 1.794 -0.860 2.266", "H 1.714 -0.772 3.886", "H 1.783 2.470 2.021", "H 1.200 -2.219 5.354", "H 1.939 0.610 3.007", "H 0.165 -1.917 4.228"], "the products' complex": ["O 2.790 0.579 1.507", "Si 1.282 0.610 2.093", "O 0.434 1.813 1.384", "Si 0.260 -1.497 2.037", "Si 1.122 -2.980 0.416", "Si -0.037 -3.200 -1.627", "Si -2.350 -2.867 -1.410", "Si -2.726 -0.807 -0.346", "Si -2.058 -1.177 1.871", "Si -1.633 0.921 -1.508", "Si 0.601 0.454 -2.062", "Si 0.733 -1.606 -3.165", "F 1.365 0.991 3.681", "O -1.905 2.770 2.176", "O 3.803 2.518 0.022", "O 1.423 3.820 -0.204", "H 3.187 1.333 0.977", "H -0.458 2.115 1.722", "H 0.547 -2.127 3.360", "H 1.128 -4.324 1.061", "H 2.540 -2.622 0.132", "H 0.231 -4.576 -2.138", "H -2.968 -3.954 -0.600", "H -2.967 -2.895 -2.765", "H -4.188 -0.506 -0.353", "H -2.753 -2.412 2.333", "H -2.470 -0.068 2.773", "H -1.753 2.208 -0.772", "H -2.370 1.077 -2.796", "H 1.159 1.574 -2.868", "H 2.138 -1.895 -3.565", "H -0.115 -1.621 -4.389", "H 1.428 0.310 -0.840", "H -2.343 2.228 2.851", "H -2.501 2.736 1.410", "H 4.430 3.085 0.498", "H 3.007 3.086 -0.140", "H 1.000 3.797 -1.075", "H 0.987 3.107 0.319"]}, "notes_on_the_results": {"doubts": ["For saddle 2: the surface is so flat that the vibrations don't confirm it as a saddle."]}, "run_times": ["search by a learned potential (OrbMol-v2) plus a model of solvation (39 atoms): 997 s on 32 vCPUs (AMD EPYC).", "convergence of saddles, with the descents to their ends, by B3LYP-D4 in C-PCM water, in PySCF, 9 runs (39 atoms): 1,219 to 4,265 s each on 32 vCPUs (AMD EPYC, Intel Xeon).", "relaxation of the lowest candidates by B3LYP-D4 in C-PCM water, in PySCF, 4 runs (39 atoms): 1,251 to 1,487 s each on 32 vCPUs (AMD EPYC).", "vibrations by B3LYP-D4 in C-PCM water, in PySCF, 16 runs (28 to 39 atoms): 949 to 2,389 s each on 32 vCPUs (AMD EPYC, Intel Xeon).", "search by a learned potential (OrbMol-v2) plus a model of solvation, 3 runs (11 to 30 atoms): 92 to 809 s each on 16 vCPUs (AMD EPYC).", "relaxation of the lowest candidates by B3LYP-D4 in C-PCM water, in PySCF, 2 runs (28 to 30 atoms): 405 to 910 s each on 16 vCPUs (AMD EPYC).", "relaxation of the lowest candidates by B3LYP-D4 in C-PCM water, in PySCF, 2 runs (2 to 11 atoms): 12 to 117 s each on 4 vCPUs (AMD EPYC).", "vibrations by B3LYP-D4 in C-PCM water, in PySCF, 2 runs (2 to 11 atoms): 7 to 113 s each on 4 vCPUs (AMD EPYC).", "search by a learned potential (OrbMol-v2) plus a model of solvation (2 atoms): 11 s on 4 vCPUs (AMD EPYC).", "def2-TZVPD single points in PySCF, in four functionals in SMD water, and in ωB97M-V also in C-PCM and a vacuum, 7 runs (39 atoms): 853 to 1,103 s each on 16 vCPUs (AMD EPYC, Intel Xeon).", "def2-TZVPD single points in PySCF, in four functionals in SMD water, and in ωB97M-V also in C-PCM and a vacuum, 2 runs (28 to 30 atoms): 810 to 991 s each on 8 vCPUs (AMD EPYC, Intel Xeon).", "def2-TZVPD single points in PySCF, in four functionals in SMD water, and in ωB97M-V also in C-PCM and a vacuum, 2 runs (2 to 11 atoms): 11 to 71 s each on 4 vCPUs (AMD EPYC)."]}